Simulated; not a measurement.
{"formula": "MnHf(SO4)3", "space_group": "R3c", "property": "effective masses", "method": {"name": "r²SCAN+U without spin–orbit coupling or phonons, as the bare bands' conductivity masses, averaged over each edge's carriers at 300 K", "program": "The DFT code and BoltzTraP2 26.3.1"}, "notes": ["A carrier's mass is the harmonic mean over directions.", "The distance to the next band is the least at one k-point, among the states within 0.1 eV of the edge.", "The moments are held in their order, which a real crystal may have lost at 300 K. Another order, even of nearly the same energy, can halve or double a heavy mass.", "Values are capped at 50 mₑ. A heavier mass is only rough, and the interpolation's noise can make it far too light.", "These masses can depend strongly on the U, and with the same U two codes differed by a quarter in one of our tests. Real carriers in such a crystal may hop as small polarons, which are left out.", "Coordinates of k are in the reciprocal axes of the conventional cell.", "The remaining notes are on the crystal's structure and ground state.", "In our tests on oxides of divalent Mn or Ni, the gap in r²SCAN with a U was mostly too narrow, by up to 1.8 eV.", "r²SCAN+U can choose the wrong magnetic order, or give one to a crystal that really has none."], "caution": "Some of these results are doubtful; see the notes after them.", "values": {"electron_mass_mₑ": 3.6, "electron_masses_by_direction_mₑ": {"in the ab plane": 3.9, "along c": 3.0}, "electron_density_of_states_mass_mₑ": 7.0, "effective_density_of_conduction_states_at_300_K_per_cm3": 4.7e+20, "conduction_bottom_at": "zone-boundary point k = (0, 0.5, 1)", "distance_to_the_next_conduction_band_of_its_spin_eV": 0.0, "hole_mass_mₑ": "over 50", "hole_masses_by_direction_mₑ": {"in the ab plane": "over 50", "along c": "over 50"}, "hole_density_of_states_mass_mₑ": 28, "effective_density_of_valence_states_at_300_K_per_cm3": 3.8e+21, "valence_top_at": "near k = (0.34, 0.29, 0.54)", "distance_to_the_next_valence_band_of_its_spin_eV": 0.0}, "structure": {"cell": {"a": 8.633, "c": 23.951}, "sites": [["Mn", "6a", 0, 0, 0.0066], ["Hf", "6a", 0, 0, 0.2068], ["S", "18b", 0.0474, 0.3787, 0.273], ["O", "18b", 0.0636, 0.2228, 0.5611], ["O", "18b", 0.0566, 0.2162, 0.2558], ["O", "18b", 0.1251, 0.4669, 0.6227], ["O", "18b", 0.171, 0.4521, 0.3223]], "relaxed_in": "r²SCAN+U (U = 1.7 eV on Mn)", "starting_structure": "a guess, made by putting other elements into another crystal's structure, and relaxing or resizing it with learned potentials"}, "ground_state": {"method": "r²SCAN+U", "program": "dft", "energy_above_hull_meV_per_atom": 0, "magnetic_order": "antiferromagnetic"}, "notes_on_the_results": {"notes": ["The valence band comes within 0.02 eV of its top at the zone-boundary point k = (0, 0.5, 1) too.", "Holes, whose edge lies at a point near k = (0.34, 0.29, 0.54): 170 mₑ in the ab plane and 390 along c, with a harmonic mean of 210. Their band comes within 0.02 eV of that edge at the zone-boundary point k = (0, 0.5, 1), where the gap counts as direct. Their density-of-states mass, with all bands and valleys, is 28.2 mₑ. At the edge's own wavevector, the next band of its spin lies 0.04 eV lower. Among the states within 0.1 eV of the edge, that vertical distance falls to zero."], "on_the_method": {"known_error": "We have no test on magnets or on bands as narrow as its electrons' and holes', whose masses depend strongly on the functional and the U, and whose real carriers often hop as small polarons."}}, "run_times": {"this_property": ["r²SCAN+U single point with band energies, 6 runs (34 atoms, 108 k-points, spin-polarised): from 37 s (bands at 1 k-point) to 6.0 min (bands at 320 k-points) on 16 vCPUs (AMD EPYC), summing to 20 min.", "BoltzTraP2, band interpolation and Boltzmann transport (34 atoms, 16 bands, 403 irreducible k-points): 6 s on 4 vCPUs (AMD EPYC).", "Together these used 5.4 vCPU-hours."]}}